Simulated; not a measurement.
{"conductor": "Ru (hcp)", "grain_boundary": "asymmetric 64° boundary (8 -9 1 12)/(3 2 -5 -18)", "guest": "C", "series": ["One C atom in each repeat of the asymmetric 64° boundary (8 -9 1 12)/(3 2 -5 -18) of Ru (hcp)"], "method_of_the_energies": "Plane-wave PAW DFT in our DFT code, at 0 K, without vibrations or spin–orbit coupling. The periodic cell has 288 atoms, and two boundaries about 16 Å apart, which an inversion makes alike. r²SCAN relaxed its atoms (to 0.015 eV/Å, on a coarser mesh, and without the program's test for saddles) and its third vector. The energies are single points on a mesh of 16 k-points in the whole zone, in a single layer along the normal, with a Gaussian smearing of 0.15 eV extrapolated to none, and with the search for lower electronic states on. Those in PBEsol and RPBE are on r²SCAN's structures, scaled evenly to each method's own bulk volume. The plane waves fade out smoothly around 540 eV in r²SCAN, 510 eV in PBEsol and 510 eV in RPBE. The segregation energy is the cost of moving the guest to the boundary from the perfect crystal, so a negative one favours the boundary. In the perfect crystal the guest has the lowest of 3 forms that r²SCAN relaxed, in holes that a learned potential proposed or in an atom's place. That cell is fixed, and has 144 sites and 66 k-points. Any of the host's atoms that are gained or lost count at the bulk's energy. The clean boundary has the same cutoffs and k-points.", "method_of_the_resistance": "Landauer transmission at zero bias between two semi-infinite perfect crystals, from plane-wave PAW DFT in our DFT code, in r²SCAN, PBEsol and LAK (the meta-GGA of Lebeda, Aschebrock and Kümmel), all on one structure. The junction's potential comes from a slab of 420 atoms, with about 15 Å or more of each crystal, k-points that span 38 Å or more, a Gaussian smearing of 0.1 eV and no search for lower electronic states. Each crystal's potential comes from a bulk run of its own. The plane waves fade out smoothly around 540 eV in r²SCAN, 510 eV in PBEsol and 570 eV in LAK. The conductance per area, G, is averaged over the electrons' energies at 300 K, with the atoms at rest, and is summed over 42 inequivalent k-points in r²SCAN, on a fixed mesh of 10×8. With G₁ and G₂ the perfect crystals' ballistic conductances, the specific resistance is 1/G − (1/G₁ + 1/G₂)/2, a formula that takes the arriving electrons' directions to be randomised. 1 fΩ m² is 10⁻¹⁵ Ω m². The junction is one boundary of the periodic cell, cut midway to the next on each side, and not relaxed again. The program's second, refined self-consistent run was left out.", "structure_found_by": "The clean boundary is the lowest that r²SCAN relaxed after a search on learned potentials. The learned potential PET-MAD relaxed one C atom in each of 186 of the boundary's holes, which gave 106 unlike sites that lie within 4 Å of its plane and beside a disturbed atom. This series takes that potential's three lowest, and others spread evenly over its ranks. This one was number 9 from the lowest, and r²SCAN relaxed it, with no annealing. The guests repeat with the cell.", "tests": "For three lone O and C atoms at such boundaries in Ru and Cu, finer meshes at the boundary changed the segregation energy by at most 0.025 eV (2.5%). A finer sum over k-points, with 15 Å of each crystal in place of 11, changed the added resistance by at most 3% of itself. Thicker grains weren't tested with a guest. Without one, grains about 1.7 times as thick changed the resistance by 7% in MoSi2, by 4% in Cu and by under 2% in seven other conductors. On 15 ordered grain boundaries in 11 conductors, 25 Å of each crystal in the slab changed the resistance by at most 0.5%. As a second code, SIESTA with TBtrans repeated 21 of our smaller general boundaries and faults in PBEsol, on the same structures and by the same formula. Of those, 9 had guests, and all were drawn at random. Our DFT code's whole resistance differed from SIESTA's by a median 0.9%, and by at most 19%.", "lab_check": "We found no usable measurement of what a known amount of an impurity adds to a boundary's resistance. On elemental metals' clean boundaries this method missed its lab check, as in earlier studies, since real polycrystals resisted up to several times as much. These energies haven't been compared with measurements.", "geometry": {"chosen": "At random, from the boundaries with unlike planes on the two sides that fit a small periodic cell, are turned by over 15° and lie over 10° from a symmetric one. It stands for a general boundary, but isn't a draw from a real film's.", "lower grain": {"plane": "(8 -9 1 12)", "along_x": "[-2 -5 7 -3]"}, "upper grain": {"plane": "(3 2 -5 -18)", "along_x": "[-5 -2 7 -3]"}, "disorientation_deg": 64, "that_smallest_equivalent_rotation's_axis_from_the_boundary's_normal_deg": 71, "largest_strain_of_either_grain_in_the_plane_percent": 0.09, "r²SCAN_lattice_constants_A": [2.704, 2.704, 4.262]}, "guests_per_nm2": 0.8, "segregation_energy_eV": {"r²SCAN": -1.44, "PBEsol": -1.39, "RPBE": -1.25}, "resistance": {"r²SCAN": {"specific_resistance_fOhm_m2": 0.683, "conductance_per_fOhm_m2": 0.7925, "perfect_crystal's_ballistic_conductance_per_fOhm_m2": {"lower grain": 1.69, "upper grain": 1.76}, "percent_of_channels_reflected": {"lower grain": 53.2, "upper grain": 55.0}, "percent_that_must_reflect_for_want_of_a_channel_at_the_same_wavevector_of_this_cell": {"lower grain": 2.0, "upper grain": 6.0}, "change_in_the_resistance_on_every_other_k_point_percent": 0.1}, "PBEsol": {"specific_resistance_fOhm_m2": 0.682, "conductance_per_fOhm_m2": 0.7909, "perfect_crystal's_ballistic_conductance_per_fOhm_m2": {"lower grain": 1.68, "upper grain": 1.75}, "percent_of_channels_reflected": {"lower grain": 53.0, "upper grain": 54.9}, "percent_that_must_reflect_for_want_of_a_channel_at_the_same_wavevector_of_this_cell": {"lower grain": 2.0, "upper grain": 6.0}, "change_in_the_resistance_on_every_other_k_point_percent": 0.1}, "LAK": {"specific_resistance_fOhm_m2": 0.69, "conductance_per_fOhm_m2": 0.7889, "perfect_crystal's_ballistic_conductance_per_fOhm_m2": {"lower grain": 1.7, "upper grain": 1.77}, "percent_of_channels_reflected": {"lower grain": 53.5, "upper grain": 55.4}, "percent_that_must_reflect_for_want_of_a_channel_at_the_same_wavevector_of_this_cell": {"lower grain": 2.0, "upper grain": 6.0}, "change_in_the_resistance_on_every_other_k_point_percent": 0.0}}, "its_range_across_methods_as_percent_of_their_mean": 1.2, "resistivity_that_one_such_boundary_across_a_line_every_10_nm_would_add_uOhm_cm": {"r²SCAN": 6.83, "PBEsol": 6.82, "LAK": 6.9}, "the_clean_boundary": {"r²SCAN_energy_J_m2": 2.11, "specific_resistance_fOhm_m2": {"r²SCAN": 0.692, "PBEsol": 0.692, "LAK": 0.699}}, "added_resistance": {"fOhm_m2": {"r²SCAN": -0.009, "PBEsol": -0.01, "LAK": -0.008}, "as_percent_of_the_clean": {"r²SCAN": -1.3, "PBEsol": -1.4, "LAK": -1.2}, "agreement": "It's within our margin of 1.5% in every method.", "fOhm_m2_on_every_other_k_point": {"r²SCAN": -0.01, "PBEsol": -0.011, "LAK": -0.008}}, "the_boundary": {"about": "In r²SCAN, against the perfect crystal with as many atoms. An atom is disturbed if its dozen or so nearest neighbours lie, as a root mean square, over 0.26 Å from their places on either side. Those counts, the distances and the holes are of the host's atoms alone. A guest's neighbours reach to 1.25 times its shortest bond to another element, allowing for the atoms' sizes.", "guests": [{"height_over_the_boundary's_plane_A": 0.6, "neighbours_A": [["Ru", 1.97], ["Ru", 1.98], ["Ru", 1.98], ["Ru", 2.08], ["Ru", 2.31]], "Voronoi_volume_A3": 10.4, "Bader_charge_e": -0.79}], "the_guest_in_the_bulk": {"sort": "an added atom", "neighbours_A": [["Ru", 2.0], ["Ru", 2.0], ["Ru", 2.0], ["Ru", 2.0], ["Ru", 2.0], ["Ru", 2.0]], "Voronoi_volume_A3": 8.0, "Bader_charge_e": -0.9}, "farthest_that_a_host_atom_moved_A": 0.32, "with_the_guests": {"repeat's_area_A2": 124.5, "excess_volume_A3_per_A2": 0.33, "disturbed_atoms_per_nm2": 33.7, "thickness_of_their_layer_A": 5.4, "change_in_pairs_within_3.24_A_per_nm2": {"Ru–Ru": -17.7}, "shortest_distances_A": {"Ru–Ru": {"here": 2.33, "in_the_bulk": 2.64}}, "roomiest_hole's_distance_to_its_atoms_A": {"here": 2.23, "in_the_bulk": 1.89}}, "clean": {"repeat's_area_A2": 124.5, "excess_volume_A3_per_A2": 0.28, "disturbed_atoms_per_nm2": 32.9, "thickness_of_their_layer_A": 5.3, "change_in_pairs_within_3.24_A_per_nm2": {"Ru–Ru": -15.3}, "shortest_distances_A": {"Ru–Ru": {"here": 2.32, "in_the_bulk": 2.64}}, "roomiest_hole's_distance_to_its_atoms_A": {"here": 2.22, "in_the_bulk": 1.89}}}, "structure": {"repeat_in_the_plane_A": [[10.6408, 0.0, 0.0], [1.3638, 11.6981, 0.0]], "lower_crystal": {"fills_the_heights_below_A": 0.0, "vectors_A": [[-10.6408, 0.0, 0.0], [-1.3638, -11.6981, 0.0], [2.4041, -1.2175, 0.2169]], "atoms_A": [["Ru", 1.792, 7.584, -2.567], ["Ru", 1.282, 7.027, -0.036]]}, "atoms_between_A": [["Ru", 10.723, 4.665, 0.042], ["Ru", 3.673, 5.82, 0.173], ["Ru", 2.487, 3.453, 0.227], ["Ru", 6.1, 4.584, 0.38], ["Ru", 4.889, 2.225, 0.465], ["Ru", 8.49, 3.367, 0.628], ["Ru", 7.291, 1.015, 0.702], ["Ru", 10.874, 2.148, 0.826], ["Ru", 11.053, 11.494, 0.894], ["Ru", 2.669, 0.941, 1.054], ["Ru", 2.845, 10.296, 1.138], ["Ru", 6.416, 11.419, 1.276], ["Ru", 5.23, 9.063, 1.335], ["Ru", 8.841, 10.203, 1.48], ["Ru", 7.623, 7.858, 1.583], ["Ru", 11.245, 9.0, 1.692], ["Ru", 10.037, 6.619, 1.773], ["Ru", 3.011, 7.774, 1.889], ["Ru", 1.799, 5.426, 1.991], ["Ru", 4.22, 4.191, 2.107], ["Ru", 5.404, 6.55, 2.144], ["Ru", 7.782, 5.329, 2.339], ["Ru", 6.603, 2.96, 2.439], ["Ru", 10.222, 4.098, 2.574], ["Ru", 9.019, 1.738, 2.656], ["Ru", 1.952, 2.907, 2.761], ["Ru", 0.762, 0.561, 2.828], ["Ru", 4.426, 1.65, 3.036], ["Ru", 4.557, 11.029, 3.117], ["Ru", 6.954, 9.813, 3.31], ["Ru", 6.771, 0.471, 3.319], ["Ru", 10.546, 10.889, 3.439], ["Ru", 9.345, 8.577, 3.49], ["Ru", 1.156, 7.417, 3.682], ["Ru", 2.32, 9.774, 3.696], ["Ru", 4.707, 8.512, 3.862], ["Ru", 3.511, 6.182, 3.943], ["Ru", 7.136, 7.252, 4.122], ["Ru", 5.951, 4.917, 4.179], ["Ru", 9.496, 6.125, 4.262], ["Ru", 8.328, 3.723, 4.329], ["Ru", 3.666, 3.722, 4.496], ["Ru", 1.339, 4.847, 4.552], ["Ru", 2.475, 1.261, 4.693], ["Ru", 10.75, 2.544, 4.696], ["Ru", 6.124, 2.403, 5.029], ["Ru", 8.55, 1.066, 5.134], ["Ru", 4.853, 0.112, 5.261], ["Ru", 8.662, 10.499, 5.306], ["Ru", 0.263, 0.05, 5.357], ["Ru", 11.064, 9.398, 5.57], ["Ru", 4.007, 10.411, 5.682], ["Ru", 6.39, 9.205, 5.707], ["Ru", 2.875, 8.07, 5.744], ["Ru", 5.247, 6.869, 5.876], ["Ru", 8.944, 8.01, 6.025], ["Ru", 11.214, 6.922, 6.048], ["Ru", 9.997, 4.564, 6.16], ["Ru", 7.357, 5.187, 6.351], ["Ru", 3.908, 2.57, 6.524], ["Ru", 3.088, 5.283, 6.557], ["Ru", 8.397, 2.77, 6.8], ["Ru", 2.135, 0.752, 7.099], ["Ru", 1.419, 3.277, 7.123], ["Ru", 6.777, 0.498, 7.165], ["C", 3.467, 7.06, 7.332], ["Ru", 1.851, 10.373, 7.538], ["Ru", 7.099, 7.492, 7.546], ["Ru", 6.108, 3.066, 7.652], ["Ru", 10.404, 1.204, 7.875], ["Ru", 6.426, 10.247, 7.876], ["Ru", 0.828, 5.714, 8.026], ["Ru", 10.683, 8.46, 8.128], ["Ru", 5.443, 5.569, 8.135], ["Ru", 4.465, 0.969, 8.345], ["Ru", 4.713, 8.204, 8.365], ["Ru", 10.071, 10.943, 8.539], ["Ru", 9.79, 3.85, 8.577], ["Ru", 3.648, 3.632, 8.769], ["Ru", 9.071, 6.383, 8.795], ["Ru", 4.066, 10.687, 8.898], ["Ru", 7.962, 1.866, 9.117], ["Ru", 3.064, 6.174, 9.168], ["Ru", 8.369, 9.003, 9.236], ["Ru", 1.934, 1.674, 9.397], ["Ru", 7.343, 4.451, 9.479], ["Ru", 2.324, 8.749, 9.576], ["Ru", 7.692, 11.564, 9.705], ["Ru", 1.352, 4.14, 9.915], ["Ru", 1.61, 11.345, 9.957], ["Ru", 6.58, 7.016, 9.967], ["Ru", 5.572, 2.461, 10.167], ["Ru", 11.236, 6.812, 10.254], ["Ru", 5.938, 9.59, 10.379], ["Ru", 10.219, 2.178, 10.474], ["Ru", 10.562, 9.361, 10.614], ["Ru", 4.901, 5.015, 10.632], ["Ru", 3.851, 0.458, 10.801], ["Ru", 9.517, 4.816, 10.901], ["Ru", 4.207, 7.625, 11.013], ["Ru", 8.514, 0.212, 11.065], ["Ru", 8.835, 7.374, 11.264], ["Ru", 3.205, 3.028, 11.276], ["Ru", 3.508, 10.183, 11.413], ["Ru", 7.801, 2.822, 11.535], ["Ru", 2.488, 5.627, 11.708], ["Ru", 8.149, 9.937, 11.72], ["Ru", 1.464, 1.043, 11.905], ["Ru", 7.127, 5.382, 11.959], ["Ru", 1.793, 8.209, 12.092], ["Ru", 6.094, 0.824, 12.165], ["Ru", 0.759, 3.628, 12.356], ["Ru", 6.426, 7.976, 12.404], ["Ru", 11.758, 10.769, 12.527], ["Ru", 5.416, 3.402, 12.632], ["Ru", 10.716, 6.225, 12.759], ["Ru", 5.741, 10.539, 12.818], ["Ru", 9.689, 1.643, 12.973], ["Ru", 4.713, 5.993, 13.054], ["Ru", 10.036, 8.79, 13.177], ["Ru", 3.696, 1.412, 13.278], ["Ru", 9.008, 4.23, 13.418], ["Ru", 4.03, 8.558, 13.483], ["Ru", 9.339, 11.36, 13.605], ["Ru", 3.005, 4.001, 13.719], ["Ru", 8.316, 6.81, 13.836], ["Ru", 3.343, 11.13, 13.917], ["Ru", 7.294, 2.238, 14.064], ["Ru", 2.314, 6.586, 14.139], ["Ru", 7.631, 9.384, 14.269], ["Ru", 1.288, 2.009, 14.359], ["Ru", 6.605, 4.83, 14.503], ["Ru", 1.619, 9.154, 14.558], ["Ru", 5.582, 0.253, 14.706], ["Ru", 0.598, 4.599, 14.79], ["Ru", 5.912, 7.401, 14.926], ["Ru", 10.209, 0.022, 14.991], ["Ru", 4.888, 2.837, 15.149], ["Ru", 10.544, 7.175, 15.211], ["Ru", 5.226, 9.975, 15.359], ["Ru", 9.524, 2.607, 15.429], ["Ru", 4.198, 5.419, 15.589], ["Ru", 9.859, 9.738, 15.645], ["Ru", 3.169, 0.847, 15.793]], "upper_crystal": {"fills_the_heights_above_A": 15.829, "vectors_A": [[-10.6408, 0.0, 0.0], [-1.3638, -11.6981, 0.0], [-1.0267, -4.5604, 0.2167]], "atoms_A": [["Ru", 3.171, 0.855, 15.793], ["Ru", 1.975, -0.566, 13.915]]}}, "run_times": ["relaxations of the guest in the boundary's holes, on the learned potential PET-MAD (288 atoms): 1,376 s on 32 vCPUs (AMD EPYC).", "r²SCAN relaxation of the boundary with its guest, in our DFT code (288 atoms): 28 s on one H200.", "r²SCAN single points of the grains' perfect crystals, in our DFT code, 2 runs (2 atoms): 10 to 17 s each on one H200.", "r²SCAN relaxation of the clean boundary, in our DFT code (286 atoms): 11 s on one H200.", "relaxations of the guest in the perfect crystal's holes, on the learned potential PET-MAD (145 atoms): 63 s on 16 vCPUs (Intel Xeon).", "r²SCAN relaxation of the guest in the perfect crystal, in our DFT code, 3 runs (144 to 145 atoms): 190 to 307 s each on 16 vCPUs (AMD EPYC).", "r²SCAN single point of the perfect supercell, in our DFT code (144 atoms): 56 s on 16 vCPUs (AMD EPYC).", "r²SCAN single point of the guest in the perfect crystal, in our DFT code (145 atoms): 96 s on one H200.", "r²SCAN single point of the perfect supercell, in our DFT code (144 atoms): 72 s on one H200.", "PBEsol relaxation of the bulk, in our DFT code (2 atoms): 8 s on 16 vCPUs (AMD EPYC).", "PBEsol single point of the guest in the perfect crystal, in our DFT code (145 atoms): 54 s on one H200.", "PBEsol single point of the perfect supercell, in our DFT code (144 atoms): 40 s on one H200.", "RPBE relaxation of the bulk, in our DFT code (2 atoms): 9 s on 16 vCPUs (AMD EPYC).", "RPBE single point of the guest in the perfect crystal, in our DFT code (145 atoms): 67 s on one H200.", "RPBE single point of the perfect supercell, in our DFT code (144 atoms): 44 s on one H200.", "r²SCAN single point of the bicrystal with its guests, in our DFT code (288 atoms): 122 s on one H200.", "PBEsol single point of the bicrystal with its guests, in our DFT code (288 atoms): 60 s on one H200.", "PBEsol single points of the grains' perfect crystals, in our DFT code (2 atoms): 16 s on one H200.", "RPBE single point of the bicrystal with its guests, in our DFT code (288 atoms): 61 s on one H200.", "RPBE single points of the grains' perfect crystals, in our DFT code (2 atoms): 11 s on one H200.", "r²SCAN single point of the bicrystal, in our DFT code (286 atoms): 116 s on one H200.", "PBEsol single point of the bicrystal, in our DFT code (286 atoms): 81 s on one H200.", "RPBE single point of the bicrystal, in our DFT code (286 atoms): 64 s on one H200.", "r²SCAN transmission in our DFT code, 2 runs (419 to 420 atoms): 437 to 444 s each on one H200.", "PBEsol transmission in our DFT code, 2 runs (419 to 420 atoms): 388 to 400 s each on one H200.", "LAK transmission in our DFT code, 2 runs (419 to 420 atoms): 487 to 517 s each on one H200.", "r²SCAN relaxation of the boundary with its guests taken out again, in our DFT code (286 atoms): 19 s on one H200."]}